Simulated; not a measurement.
{"formula": "CaMgPt2Ga2", "space_group": "P-3m1", "property": "relaxed structure and formation energy", "method": {"name": "r²SCAN", "program": "our DFT code", "known_error": "On alloys and other crystals with few anions or none in our tests, it missed measured formation enthalpies by 0.05 eV per atom and volumes by 1.5% on average. Its competing phases and elements may have used one too. Put on one zero, their energies agreed within 0.13 meV per atom in nine of ten, but about one magnetic run in fifty ended in another state."}, "notes": ["A learned potential took the relaxation's first steps, and DFT finished it. No distortion of lower symmetry was looked for, except any that an order of spins or orbitals brings, so the crystal may be unstable against one.", "The values with spin–orbit coupling rest on a further run, with no atom moved. All the others leave it out. In our tests on six compounds, our DFT code and VASP differed by 0.01 eV per atom on average in the coupling's effect on the formation energy.", "The hull is built from a list of measured and predicted phases of these elements, in the same method. Most of those were relaxed by a learned potential and then loosely by DFT, which in a few left the potential's cell as it was.", "In our tests the cohesive energies of 22 transition metals missed by 0.4 eV per atom on average, and a compound carries its elements' errors in proportion.", "The states at the Fermi level are averaged over about 0.1 eV.", "The formation energy is relative to fcc Ca, hcp Mg, fcc Pt and α-Ga.", "Our list of phases has no other structure of this formula, so none was compared."], "values": {"formation_energy_eV_per_atom": -0.887, "energy_above_hull_meV_per_atom": 0, "cohesive_energy_eV_per_atom": 4.36, "band_gap_eV": 0.0, "states_at_fermi_level_per_eV_per_atom": 0.41, "unenhanced_sommerfeld_coefficient_mJ_per_K2_per_mol_of_atoms": 0.98, "density_g_per_cm3": 8.71, "volume_Å3_per_atom": 18.88, "magnetic_order": "none", "formation_energy_with_spin_orbit_eV_per_atom": -0.863, "band_gap_with_spin_orbit_eV": 0.0, "states_at_fermi_level_with_spin_orbit_per_eV_per_atom": 0.41, "dimensions_of_bonding": 3, "is_polar": false, "nearest_neighbours_Å": {"Pt–Ga": 2.51, "Mg–Pt": 2.85, "Ca–Ga": 3.25}, "neighbours": {"Ca": "6 Ga at 3.25 Å, 6 Pt at 3.28 Å and 2 Mg at 3.46 Å", "Mg": "6 Pt at 2.85 Å, 6 Ga at 2.87 Å and 2 Ca at 3.46 Å", "Pt": "4 Ga (3 at 2.51 and 1 at 2.75 Å), 3 Mg at 2.85 Å and 3 Ca at 3.28 Å", "Ga": "4 Pt (3 at 2.51 and 1 at 2.75 Å), 3 Mg at 2.87 Å and 3 Ca at 3.25 Å"}, "shortest_distances_of_other_pairs_Å": {"Pt–Pt": 3.7, "Ga–Ga": 3.75}, "lowest_mixture_of_other_formulas": [{"formula": "CaPtGa", "space_group": "Pnma", "share_of_atoms": 0.5, "formation_energy_eV_per_atom": -0.989, "structure_is_from": "the Materials Project"}, {"formula": "MgPtGa", "space_group": "Pnma", "share_of_atoms": 0.5, "formation_energy_eV_per_atom": -0.782, "structure_is_by_analogy": true}], "energy_above_that_mixture_meV_per_atom": -1}, "structure": {"cell": {"a": 4.347, "c": 6.921}, "sites": [["Ca", "1a", 0, 0, 0], ["Mg", "1b", 0, 0, 0.5], ["Pt", "2d", "1/3", "2/3", 0.3041], ["Ga", "2d", "1/3", "2/3", 0.7014]], "relaxed_in": "r²SCAN", "before_relaxation": {"source": "a calculated one from the Alexandria database", "space_group": "P-3m1", "cell": {"a": 4.39, "c": 6.931}, "sites": [["Ca", "1a", 0, 0, 0], ["Mg", "1b", 0, 0, 0.5], ["Pt", "2d", "1/3", "2/3", 0.3013], ["Ga", "2d", "1/3", "2/3", 0.7045]]}}, "notes_on_the_results": {"notes": ["No lower state came from starting with parallel spins."]}, "run_times": {"relaxation_and_ground_state": ["The learned potential PET-MAD, first guess at the structure, which DFT may not use (6 atoms): 11 s on 4 vCPUs (Intel Xeon).", "Our DFT code, r²SCAN single point, 5 runs (6 atoms): from 8 s (108 k-points, spin-polarised) to 17 s (972 k-points) on 4 vCPUs (AMD EPYC), summing to 55 s.", "Our DFT code, r²SCAN relaxation (6 atoms, 450 k-points, 5 steps): 17 s on 4 vCPUs (AMD EPYC).", "Our DFT code, r²SCAN single point with band energies (6 atoms, 450 k-points, bands at 254 k-points): 28 s on 4 vCPUs (AMD EPYC).", "Our DFT code, r²SCAN single point with density of states (6 atoms, 240 k-points, 1,920-point k-mesh for the density of states): 13 s on 4 vCPUs (AMD EPYC).", "Our DFT code, r²SCAN+SOC single point with density of states (6 atoms, 240 k-points, 1,920-point k-mesh for the density of states): 17 s on 16 vCPUs (AMD EPYC).", "Together these used 13 vCPU-minutes."]}}